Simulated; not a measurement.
{"formula": "Mg2CdZnSe4", "space_group": "I-42m", "property": "infrared spectrum", "method": {"name": "r²SCAN+rVV10, from the harmonic vibrations at Γ and the Born charges, with the response to a field in r²SCAN", "program": "dft", "known_error": "In our tests of r²SCAN on 200 measured infrared and Raman lines of 41 crystals, half of the frequencies were within 1.6% and nine in ten within 7%, soft ones worst, but no intensity was compared with a measurement."}, "notes": ["By symmetry, the optical modes are 2A1 + 2B1, seen in Raman spectra alone; 4B2 + 6E, seen in both Raman and infrared spectra; and A2, seen in neither.", "The lines are at their harmonic, transverse frequencies. Stability away from Γ wasn't calculated. Only some are described one by one, mostly the strongest. Intensities are areas, averaged over directions and for a mole of the formula as it's written. A relative one has the largest as 100. Brackets give the direction of the field that is absorbed. Only the main shares of the kinetic energy are given. A line with no motion named may still stretch bonds.", "The remaining notes are on the crystal's structure and ground state.", "The gap in r²SCAN+rVV10 is typically 20 to 30% too narrow, by our tests."], "structure": {"cell": {"a": 5.917, "c": 11.71}, "sites": [["Mg", "4d", 0, 0.5, 0.25], ["Cd", "2a", 0, 0, 0], ["Zn", "2b", 0, 0, 0.5], ["Se", "8i", 0.2359, 0.2359, 0.3755]], "relaxed_in": "r²SCAN+rVV10", "starting_structure": "a calculated one from the Alexandria database"}, "values": {"infrared_active_lines": 10, "strongest_line_cm-1": 283, "its_intensity_km_per_mol": 715, "total_intensity_km_per_mol": 1787, "highest_polar_longitudinal_frequency_cm-1": 334, "lines": [{"frequency_cm-1": 63, "symmetry": "E (⊥ c)", "relative_intensity": 0, "raman_active": true, "kinetic_energy": "Se 53%, Cd 31%"}, {"frequency_cm-1": 170, "symmetry": "E (⊥ c)", "relative_intensity": 17, "raman_active": true, "kinetic_energy": "Se 56%, Cd 38%"}, {"frequency_cm-1": 174, "symmetry": "B2 (∥ c)", "relative_intensity": 21, "raman_active": true, "kinetic_energy": "Se 50%, Cd 32%, Zn 17%"}, {"frequency_cm-1": 196, "symmetry": "E (⊥ c)", "relative_intensity": 42, "raman_active": true, "kinetic_energy": "Zn 49%, Se 49%", "motion": "stretches Zn–Se"}, {"frequency_cm-1": 211, "symmetry": "B2 (∥ c)", "relative_intensity": 7, "raman_active": true, "kinetic_energy": "Se 56%, Zn 43%", "motion": "stretches Zn–Se"}, {"frequency_cm-1": 283, "symmetry": "E (⊥ c)", "relative_intensity": 100, "raman_active": true, "kinetic_energy": "Mg 76%, Se 24%", "motion": "stretches Mg–Se"}, {"frequency_cm-1": 296, "symmetry": "B2 (∥ c)", "relative_intensity": 60, "raman_active": true, "kinetic_energy": "Mg 90%", "motion": "stretches Mg–Se"}], "all_absorbing_lines_cm-1": [63, 63, 93, 170, 174, 196, 211, 283, 288, 296], "their_relative_intensities": [1, 0, 0, 17, 21, 42, 7, 100, 1, 60]}, "ground_state": {"method": "r²SCAN+rVV10", "program": "dft", "energy_above_hull_meV_per_atom": 20, "magnetic_order": "none"}, "notes_on_the_results": {"notes": ["The Born charges, as means over directions and each element's atoms, are 1.91 for Mg, 2.15 for Cd, 2.05 for Zn and −2.00 for Se."]}, "run_times": {"this_property": ["r²SCAN+rVV10 finite-difference Γ-point phonons with their ground state (8 atoms, 75 k-points): 2.7 min on 16 vCPUs (Intel Xeon).", "r²SCAN DFPT permittivity and Born charges with their ground state (8 atoms, 75 k-points, 144-point k-mesh for the field's response in a reduced basis): 6.7 min on 4 vCPUs (Intel Xeon).", "Together these used 69 vCPU-minutes."]}}